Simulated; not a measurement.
{"subject": "Segregation of P in place of Mo to the metastable form of the coincidence interface of tetragonal MoSi2(110) with O-terminated α-quartz SiO2(0001)", "series": ["Guests in place of Mo at the metastable form of the coincidence interface of tetragonal MoSi2(110) with O-terminated α-quartz SiO2(0001), in which the guest changes", "P in place of Mo at the interfaces of MoSi2 (C11b), in which the other material or the faces that meet changes"], "method": "Plane-wave PAW r²SCAN, at a cutoff of 540 eV, with no spin–orbit coupling, zero-point energy or entropy. The periodic cell has 260 sites and one guest for every 1.59 nm² of the interface, 13.6 Å from its images. Its size is fixed, and its second interface, whose atoms are held, is 11.6 Å away across the MoSi2. The learned potential PET-MAD proposed forms at the interface from 64 starts. r²SCAN relaxed 2 of those forms, mostly the likeliest to be lowest. The perfect crystal, in a cell of 81 sites, was searched likewise. Throughout, the perfect crystal included, the guest replaces one Mo atom. It may prefer another sort of site, which isn't compared here. A guest beside a vacancy wasn't tried, and a large one may lie lower there. Nor was it tried on the sites of the SiO2 or inside that, where it may lie lower. Relaxations ran to 0.015 eV/Å, looser than the program's default, on 2 k-points with a Gaussian smearing of 0.25 eV. Each energy is a single point on 16 k-points, at a smearing of 0.15 eV, with a search for lower electronic states, extrapolated to no smearing. In those the program solves a few k-points and interpolates to the rest, which isn't its default, and the search's trials take a coarser mesh. The other cells' meshes are about as dense. The other methods are such single points on r²SCAN's lowest structures, scaled to their own volume of MoSi2: PBEsol (510 eV, lengths × 0.9978) and RPBE (510 eV, lengths × 1.0101). Neighbours are an element's atoms up to 1.25 times as far as its nearest. A segregation energy is a form's energy less that of the guest's lowest form in the perfect crystal, so a negative one means that the interface binds it. The perfect crystal's lowest form was also relaxed in r²SCAN in a cell of 432 sites. That changes its lowest energy by -0.09 eV in r²SCAN, -0.07 eV in PBEsol and -0.07 eV in RPBE, and the segregation energies count from there. Whether the guest would dissolve or precipitate isn't tested.", "known_errors": "In our tests on 6 cases at interfaces, twice the area moved the lowest segregation energy by 0.04 eV on average (8% of the mean size, and at most 0.11 eV), and the change in the work of separation by 0.07 eV on average (8% of the mean size, and at most 0.18 eV). Harder searches on other potentials found a form over 0.05 eV lower, in the bulk or at the interface, in none of 20 random cases, and on the faces in 4 of 20. None of those tests had a compound wire or SiO2. In MoSi2 and WSi2 a defect's energy can converge slowly with the cell's size. So a weak binding's sign may differ at a lower coverage. ", "lab_check": "Too few measurements could be compared to pass or fail our segregation energies at interfaces. Against the only one, a loosely measured enthalpy at Al's interface with Al₂O₃, r²SCAN bound the guest too weakly, by 57% of the measured size.", "clean_interface": {"method": "r²SCAN", "surface_cells_of_wire_and_partner": [9, 7], "angle_between_their_shortest_lattice_vectors_deg": 19.0, "wire_strain_percent": 0, "partner_principal_strains_percent": [4.4, 4.0], "wire_thickness_A": 11.6, "partner_thickness_A": 11.4, "wire_atoms_in_a_full_layer": 27, "wire_atoms_added_at_the_interface": 6, "wires_outer_layers": [{"atoms": 6, "spacing_from_the_partners_first_layer_A": 0.78}, {"atoms": 27, "spacing_from_the_partners_first_layer_A": 2.94}], "pairs_across_the_interface": {"Mo-O": {"shortest_A": 1.95, "within_2.64_A": {"pairs_per_nm2": 1.3, "mean_A": 2.05}}, "Mo-Si": {"shortest_A": 3.42}, "Si-O": {"shortest_A": 1.62, "within_2.12_A": {"pairs_per_nm2": 7.5, "mean_A": 1.64}}, "Si-Si": {"shortest_A": 2.99}}, "work_of_separation_J_m2": 5.2, "parted_face": "The faces keep the interface's own arrangement or number of atoms, so they aren't both perfect.", "work_of_adhesion_against_a_perfect_face_J_m2": 4.78, "work_of_parting_one_layer_within_the_wire_J_m2": 3.61, "bonds_that_the_partners_bare_face_formed_A": {"O-O": [1.46, 1.46, 1.59, 1.61, 1.62]}, "partner": "Every layer of it has distorted, by 0.37 to 0.95 Å.", "found_by": "learned potentials' searches over translations and the number of the wire's formula units, with the lowest forms relaxed in r²SCAN. The orientation and termination were chosen, and the interface was kept sharp.", "antisites": "The clean interface already has Mo near a site of the crystal's Si (1.1 Å from the plane). Sites here are named by their atoms in the clean cell. So a guest or vacancy in such an atom's place is really on the other sublattice, and its binding includes that antisite's removal, while the other element in its place restores the crystal's order."}, "doubts": ["Some of these results are doubtful; see the notes after them."], "in_the_perfect_crystal": [{"form": "in place of Mo", "r²SCAN": {"site_without_the_guest": {"neighbours": "10 Si at a mean 2.60 Å and 4 Mo at a mean 3.20 Å", "Voronoi_volume_A3": 13.3}, "guest_off_that_site_A": 0.73, "guest_to_neighbours_A": {"Si": [2.26, 2.26, 2.3, 2.69, 2.69], "Mo": [2.69, 3.33, 3.33]}, "guest_Voronoi_volume_A3": 13.8, "largest_move_of_the_host_A": 0.18, "guest_Bader_charge_e": -1.48}}], "at_the_interface": [{"form": "in place of Mo, 1.7 Å from the plane", "such_places_per_nm2": 0.63, "r²SCAN": {"site_without_the_guest": {"neighbours": "4 Mo at a mean 2.77 Å, 1 O at a mean 2.66 Å and 6 Si at a mean 2.87 Å", "Voronoi_volume_A3": 17.2}, "guest_off_that_site_A": 0.65, "guest_to_neighbours_A": {"Mo": [2.52, 2.53, 2.53, 2.63], "Si": [2.59, 2.66, 2.72, 2.72, 3.17, 3.23], "O": [3.4, 3.84]}, "guest_Voronoi_volume_A3": 16.3, "largest_move_of_the_host_A": 0.19, "guest_Bader_charge_e": -0.66, "segregation_energy_eV": -7.07}}], "lowest_form": {"segregation_energy_eV": {"r²SCAN": -7.07, "PBEsol": -6.77, "RPBE": -6.43}, "agreement": "The methods agree on the sign. In r²SCAN, PBEsol and RPBE the interface binds the guest. They span 0.64 eV, or 9% of the largest."}, "cohesion": {"method": "The cell is parted between its two materials by 13 Å of vacuum, with a dipole correction, and relaxed. The change in the work of separation is the guest's energy on the faces less that in its lowest form at the interface (Rice and Wang's measure), so a positive one strengthens it and a negative one embrittles it. This is ideal brittle parting, with no plasticity, and it matters only as far as the guest gathers there. r²SCAN relaxed 2 of the potential's forms on the faces. The two materials stay joined at the cell's second interface.", "lab_check": "This sort missed its lab check, of the sign of a guest's effect on adhesion. With the guest in the lowest form that counted on either face, r²SCAN (in some cases r²SCAN+rVV10) had the right sign in 12 of 13 cases where it lowers a measured adhesion, and in 6 of 11 where it raises one (3 of 11 before we found values on oxides' faces unsound, and stopped counting them). With the guest kept on the wire's face those were 9 of 13 and 9 of 11. Most of the measurements are loose, and a bare face can be far more reactive than a real one.", "doubts": ["The bare oxygen-rich face is far more reactive than a real one, and the lowest way of pairing its oxygens wasn't searched for.", "Some of these results are doubtful; see the notes after them."], "with_the_guest_on_the_face_of_the_wire": {"form": "in place of Mo, 2.1 Å beneath the outermost plane of the face of MoSi2, though open to the vacuum", "r²SCAN": {"site_without_the_guest": {"neighbours": "4 Si at a mean 2.62 Å and 4 Mo at a mean 2.68 Å"}, "guest_to_neighbours_A": {"Mo": [2.53, 2.54, 2.55, 2.72], "Si": [2.54, 2.55, 2.66, 2.69]}, "largest_move_of_the_host_A": 0.2, "guest_Bader_charge_e": -0.76, "change_in_work_function_eV": -0.02, "segregation_energy_eV": -7.38}, "change_in_work_of_separation_eV_per_guest": {"r²SCAN": -0.31, "PBEsol": -0.17, "RPBE": -0.15}, "at_this_coverage": {"r²SCAN": {"J_m2": -0.03, "percent_of_the_clean_work": -0.6}}, "agreement": "The methods agree on the sign. In r²SCAN, PBEsol and RPBE it lowers the work of this parting, which may not be the easiest. They span 0.16 eV, or 52% of the largest."}, "with_the_guest_on_the_face_of_the_other_material": "No value is given. That parting may be the easier one.", "notes_on_the_results": {"doubts": ["In r²SCAN, PBEsol and RPBE, on the faces, the cell without the guest is magnetic, and the guest can change its moments.", "The clean MoSi2 parts more easily within itself, so this isn't where the joint would break, and its own atoms may also gain by staying on the other face.", "So its faces are metastable, and the value of a guest that disturbs them is unsure by up to about 1.0 eV."]}}, "structure": {"about": "The lowest form at the interface, relaxed in r²SCAN, in Å, from the guest outwards. The interface is normal to z.", "cell": [[13.552, 0.0, 0.0], [6.744, 11.755, 0.0], [-0.349, -0.021, 22.942]], "atoms": "P 0.00 0.00 0.00; Mo 2.17 -1.28 -0.03; Mo -0.12 2.52 -0.03; Mo 1.07 0.60 -2.22; Si 2.23 1.33 -0.01; Mo -2.24 -1.38 -0.07; Si -1.17 -0.73 -2.28; Si -2.43 1.22 0.05; Si -0.03 -2.72 0.01; Si -1.19 1.89 -2.24; Si 1.09 -2.03 -2.26; Si 2.36 -0.46 2.22; Si -1.95 -1.59 2.26; O 1.34 0.45 3.09; O -0.68 -2.21 3.07; Si -0.78 3.12 2.20; Si 1.08 3.20 -2.25; Si 3.34 -0.72 -2.22; Mo -3.43 0.57 -2.27; Mo -1.15 -3.35 -2.25; Si 3.36 1.90 -2.23; O 0.08 2.80 3.54; Si -4.52 -0.13 0.00; Si 2.33 3.88 0.04; Si 2.29 -3.90 0.05; Si -2.37 3.86 -0.08; Si -0.02 -0.06 -4.54; Si 4.55 -0.03 0.02; Si 0.91 1.56 4.19; Si -3.41 -2.05 -2.27; Si -2.19 -4.09 0.03; O -2.98 -1.12 3.43; O 3.77 -0.37 3.07; Si -0.12 5.15 0.03; Mo -1.17 4.49 -2.25; Mo -0.05 2.54 -4.49; Mo 2.22 -1.38 -4.48; Si 2.21 1.23 -4.53; Mo 4.51 2.58 -0.08; Si 4.45 -2.68 0.03; Si -2.30 1.23 -4.51; O -2.14 3.86 2.77; Si 0.06 -3.18 4.14; Si -3.45 3.17 -2.30; Mo 3.35 -3.33 -2.24; Mo -2.29 -1.39 -4.51; Si -4.50 -2.72 -0.04; Si 1.10 -4.66 -2.20; Si -0.05 -2.69 -4.55; O -0.12 0.85 5.21; Mo -4.65 2.51 -0.08; Mo 0.07 -5.34 0.06; O 1.00 -4.29 3.42; O 1.07 -2.26 5.01; Si -3.85 0.07 4.10; O -4.67 0.99 3.07; O -2.79 1.06 4.83; O 2.21 2.16 4.90; Si 1.34 -5.24 2.15; Mo 3.33 4.51 -2.25; Mo 5.61 0.55 -2.28; Si -5.34 2.15 2.17; Si -5.68 -0.75 -2.25; Si -1.58 1.01 5.90; Si -3.41 -4.67 -2.19; Si 1.10 5.81 -2.21; Si 4.74 -1.31 3.97; Si 2.23 3.86 -4.52; Si 4.49 -0.08 -4.51; Si -2.29 3.85 -4.54; Si 5.63 -2.05 -2.23; Si 2.23 -3.99 -4.50; Si -4.55 -0.08 -4.53; O -1.08 -3.93 4.98; Si -2.28 -3.99 -4.52; O 3.77 -2.02 5.06; Si 2.41 -2.16 5.92; Si 6.69 1.17 -0.01; Si 5.57 3.19 -2.25; Mo 4.47 2.53 -4.49; Si -3.05 4.93 3.60; Mo 1.10 0.57 -6.72; Si -0.05 5.15 -4.50; Mo 4.51 5.06 1.05; Si 4.47 -2.70 -4.52; Mo -6.76 -1.44 -0.03; Mo -4.58 2.55 -4.52; Si -1.17 -0.70 -6.81; Mo -4.50 -5.30 0.07; Mo -5.67 -3.36 -2.25; Mo -0.02 -5.31 -4.53; Si -4.56 -2.71 -4.55; O -1.80 -0.29 6.81; O -4.94 -0.64 5.03; Si -1.16 1.87 -6.83; Si 3.56 2.51 5.71; O -5.62 -3.28 3.05; Si 1.13 -2.01 -6.81; O 4.83 2.66 4.72; O 2.25 -0.85 6.85; O -4.32 -5.44 2.21; O -3.72 -4.34 4.55; O -1.63 2.40 6.70; O 4.99 4.52 2.85; O -4.04 4.12 4.60; Si -2.56 -4.10 5.64; Si -6.68 -2.39 2.20; Si 1.05 3.15 -6.72; O 5.91 -0.40 4.62; Si 3.31 -0.74 -6.71; Mo -3.44 0.59 -6.71; O -2.89 -2.74 6.46; Mo -1.15 -3.31 -6.77; Si -4.92 -4.70 3.50; Si 6.68 3.85 -0.04; Si 5.85 3.55 3.82; Si 3.32 1.88 -6.84; Si -3.41 -2.03 -6.79; Si -6.76 -4.04 0.00; O 3.83 1.30 6.76; O 6.86 2.56 2.99; O -0.57 4.82 6.28; Si -2.36 -1.63 7.51; O 2.58 -3.51 6.77; Mo -1.19 4.49 -6.72; Si 4.46 5.15 -4.51; Si 6.74 1.21 -4.50; Mo 3.36 -3.32 -6.72; Si -3.45 3.16 -6.79; O 3.31 3.91 6.49; Mo -6.81 -1.39 -4.50; Si 3.04 0.26 7.73; Mo -4.53 -5.30 -4.52; Si 1.08 -4.63 -6.83; Si -1.02 3.72 7.39; Si 5.58 5.80 -2.20; Si 7.85 1.87 -2.25; Si -6.42 -0.53 5.69; O -1.09 -2.23 8.30; Mo 3.35 4.47 -6.74; Mo 5.62 0.57 -6.72; O 0.33 3.28 8.19; O 1.93 1.11 8.56; O -2.45 -5.38 6.63; Si -5.71 -0.75 -6.80; Si -3.42 -4.65 -6.87; O -8.06 -2.46 3.12; Si 6.74 3.86 -4.52; Si 1.09 5.81 -6.82; Si 5.64 -2.04 -6.75; Si -1.18 -5.85 -6.80; Si 1.91 -4.83 7.41; Si -6.78 -3.99 -4.53; O 0.47 -4.42 8.02; Si 5.59 3.07 -6.66; O -3.61 -1.17 8.44; O -6.08 -5.56 4.31; Mo -0.08 2.52 -8.96; Mo -2.32 -1.31 -8.92; Mo 7.84 4.50 -2.27; Si 0.00 -2.68 -8.95; Mo 2.30 -1.33 -9.05; O 6.85 4.39 4.80; Si -0.02 -0.18 -9.45; Mo -5.67 -3.33 -6.79; Si -7.94 -4.66 -2.24; O -6.64 -1.86 6.53; Si 1.01 2.26 9.25; O 4.14 -0.51 8.64; Si -2.31 1.32 -9.25; Si -0.16 -3.32 9.04; O -2.19 4.30 8.35; Si 2.13 1.27 -9.39; O -4.63 1.30 8.47; O 7.12 0.79 6.60; Si 3.73 5.12 7.47; Si 4.46 -0.08 -8.77; Si 2.07 3.86 -8.81; Si -4.45 -0.02 -8.87; Si -2.28 3.88 -8.89; O 1.06 -2.55 9.75; Si -3.98 0.10 9.36; O -0.19 1.59 10.09; O 2.41 5.62 8.27; Si 8.99 5.05 -0.08; Mo 4.46 2.43 -9.01; Si 4.52 -2.77 -8.88; Si -2.29 -3.83 -9.36; O -2.61 0.57 10.06; Mo -0.07 -5.24 -9.03; O -5.71 -3.89 7.84; Mo -4.53 2.48 -9.09; O 2.94 -5.39 8.52; Mo -9.08 -5.30 -0.10; Si 2.29 -3.94 -9.48; Si -0.09 5.08 -9.28; Si -7.05 -3.26 7.19; Si 7.88 1.88 -6.84; Si -4.53 -2.67 -9.21; Si 4.78 -1.84 9.33; O -7.60 -4.31 6.09; Si -7.40 -5.67 5.25; O 4.89 4.57 8.47; O 1.99 3.13 10.23; Si 8.25 4.35 5.61; O 6.48 2.42 8.45; O -1.11 -4.12 10.06; Si 7.73 1.92 7.57; O -3.76 -3.94 9.58; O -1.52 1.94 -10.77; Si -1.33 0.91 10.99; O 8.30 3.16 6.70; O -0.36 -0.32 -11.13; Si -3.05 5.26 9.34; O 3.66 -2.56 10.21; Si 8.96 5.15 -4.54; Si -4.97 -4.80 8.94; Mo 7.87 4.49 -6.84; Si 6.08 4.22 -8.62; O 2.40 -1.31 -11.05; Mo -4.55 -5.30 -8.99; Mo -6.85 -1.35 -8.99; O 3.25 1.56 -10.81; O -8.75 -5.85 4.36; Mo -9.06 -5.30 -4.49; Si 2.19 -2.59 10.91; Si -7.92 -4.67 -6.80; O 9.51 5.79 2.62; O 4.57 2.58 10.18; Si 5.66 3.46 9.35; Si 6.68 1.24 -9.27; O -5.08 -0.34 10.47; O -2.39 -3.23 -11.00; Si -2.59 -4.23 10.67; O -4.13 4.44 10.23; Si 10.12 5.82 -2.26; Si 3.27 2.78 11.13; O 8.42 5.79 6.30; O -8.23 -2.93 8.25; O 4.09 3.88 -10.66; O 2.37 -3.94 -11.17; O 0.20 5.08 -10.97; O -5.51 -2.10 -10.65; Si -6.85 -4.09 -9.24; Si 4.28 5.53 -10.16; O -4.87 2.76 -11.02; O 6.77 0.13 -10.69; O -7.46 -1.43 10.20; O -6.10 -5.20 10.02; O -2.78 -5.76 11.18; Si -6.35 -0.94 11.24; O 6.74 4.20 10.30; Si 10.12 5.83 -6.76; O -7.24 -4.17 -10.92; Mo -9.06 -5.32 -8.91; Si 9.01 5.31 -9.06; Si -7.32 -5.45 11.03; Si 8.11 4.13 11.15; O 8.25 5.27 -10.60; O -8.71 -5.74 10.27"}, "notes_on_the_results": {"doubts": ["The clean interface is only metastable. ", "In r²SCAN, at the interface, the cell without the guest is magnetic, which may be an artefact."]}, "run_times": ["relaxations with the learned potential PET-MAD, which propose the guest's sites, 3 runs (81 to 260 atoms): 71 to 1,862 s each on 16 vCPUs (AMD EPYC).", "r²SCAN relaxation, 4 runs (81 atoms): 45 to 218 s each on 8 vCPUs (AMD EPYC, Intel Xeon).", "r²SCAN single point, with a search for lower electronic states, in the DFT code, 4 runs (81 atoms): 231 to 354 s each on 8 vCPUs (AMD EPYC).", "PBEsol stresses of the perfect crystal, for its lattice, in the DFT code (3 atoms): 20 s on 16 vCPUs (AMD EPYC).", "PBEsol single point, with a search for lower electronic states, in the DFT code, 4 runs (81 atoms): 78 to 263 s each on 8 vCPUs (AMD EPYC, Intel Xeon).", "RPBE stresses of the perfect crystal, for its lattice, in the DFT code (3 atoms): 19 s on 16 vCPUs (AMD EPYC).", "RPBE single point, with a search for lower electronic states, in the DFT code, 4 runs (81 atoms): 99 to 594 s each on 8 vCPUs (AMD EPYC, Intel Xeon).", "r²SCAN relaxation, 4 runs (260 atoms): 246 to 1,407 s each on 16 vCPUs (AMD EPYC, Intel Xeon).", "r²SCAN relaxation, 6 runs (260 to 432 atoms): 14 to 63 s each on one H100.", "r²SCAN single point, with a search for lower electronic states, in the DFT code, 2 runs (260 atoms): 102 to 262 s each on one H200.", "r²SCAN single point, with a search for lower electronic states, in the DFT code (260 atoms): 1,808 s on 32 vCPUs (AMD EPYC 9755).", "PBEsol single point, with a search for lower electronic states, in the DFT code, 5 runs (260 to 432 atoms): 20 to 136 s each on one H100.", "PBEsol single point, with a search for lower electronic states, in the DFT code, 2 runs (260 atoms): 39 to 122 s each on one H200.", "RPBE single point, with a search for lower electronic states, in the DFT code, 5 runs (260 to 432 atoms): 19 to 147 s each on one H100.", "RPBE single point, with a search for lower electronic states, in the DFT code, 2 runs (260 atoms): 56 to 138 s each on one H200.", "r²SCAN single point, with a search for lower electronic states, in the DFT code, 4 runs (260 to 432 atoms): 66 to 299 s each on one H100.", "rev-vdW-DF2 stresses of the perfect crystal, for its lattice, in the DFT code (3 atoms): 36 s on 16 vCPUs (Intel Xeon).", "rev-vdW-DF2 single point, with a search for lower electronic states, in the DFT code, 2 runs (81 atoms): 89 to 112 s each on 8 vCPUs (AMD EPYC).", "rev-vdW-DF2 single point, with a search for lower electronic states, in the DFT code, 2 runs (432 atoms): 25 to 34 s each on one H100."]}